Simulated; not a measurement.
{"property": "core-level binding energies and their shifts (XPS)", "surface": "amorphous Si₃N₄ with 4.3 NH₂ and 4.3 NH per nm²", "species": "butanal (butanal), adsorbed whole. Its O is bonded to 1 Si of the surface; 1 of its C is bonded to 1 N of the surface.", "structure_from": "r²SCAN+rVV10 in our DFT code relaxed it, after a search with a learned potential. It's the lowest structure found in which the adsorbate stays whole, but the search also met a lower product of a reaction. In that functional it lies at -0.80 eV from the clean slab and the free adsorbate.", "series": ["Core levels after adsorption of aldehydes and ketones on amorphous Si₃N₄ with 4.3 NH₂ and 4.3 NH per nm², changing the groups on the carbonyl"], "slab": "The slab was cut from a glass that learned NEP potentials quenched from the melt, and that r²SCAN+rVV10 relaxed to zero stress. Its lower part is held, and the cut bonds there are capped with H. The learned PET-MAD-S 1.6 annealed both the glass and the slab's top, and r²SCAN+rVV10 then chose among several forms. Here its cell has 31 Si, 46 N, 36 H, 4 C and O in all, on 1.16 nm², which makes 0.86 of the added species per nm². This is one patch of 1.2 nm² of one glass, whose sites differ from each other and from other patches'. Its top has tetrahedra that share an edge, which may be unusually reactive. The clean face is metastable, as a rearranged form of a slab of 105 atoms lies about 2.9 eV lower in r²SCAN+rVV10.", "definition": "A binding energy is the energy that takes one electron out of that atom's core shell, with the other electrons relaxed and the nuclei held, as in the main line of an X-ray photoelectron spectrum (XPS). It counts from the clean face's vacuum level, with the substrate's own lines held where they are on the clean face, as spectra are aligned in practice. A measured spectrum counts from the sample's Fermi level, and so lies several eV lower, so it's the distances between the lines here, the substrate's included, that compare with one. A shift is this line less the other, so that a positive one is a higher binding energy. Its initial-state part is the change in the depth of the shell's Kohn–Sham level without a hole, and its final-state part is the rest, which is negative where the hole is better screened. Satellites, multiplets and vibrations are left out.", "method": "Plane-wave PAW DFT in VASP 6.6.1, in r²SCAN, HSE06 and PBEsol, all on that one structure, with a cutoff of 450 eV, real-space projectors, Gaussian smearing of 0.05 eV, the Γ point, and the Coulomb kernel cut off across the vacuum. The PAW files are Si_GW, N_GW, H, C and O. Each energy is the difference of two self-consistent total energies, with and without the hole (ΔSCF). The hole is spherical and has no spin, and the rest of the core is frozen. The runs have no spin. The electron leaves the slab. Our own classical correction turns the thin slab, with a hole in every cell, into a thick solid with one hole. It treats the hole as a charge in a layered dielectric (after Komsa and Pasquarello, Phys. Rev. Lett. 110, 095505, 2013), whose permittivity is the slab's own answer to a field in r²SCAN. With a hole the bands' fillings are held, with few or no empty bands, so VASP's warnings of too few bands and of their order are expected. The energy is minimised until a step gains under 3 meV, or for at most 16 steps (twice, if those still gain over 30), in PBEsol from the ground state's orbitals, and then in each other functional from the last one's. That aims at the state which grows out of the ground state, though where the hole pulls an empty level down, electrons can drift into it. Charges are Bader's, from critic2, and count the hole's own. They're only a rough guide to a shift, since a hole makes its atom's basin swell, and the border between two atoms of one element moves easily. So a species' gain of Bader electrons overstates what the hole draws from the slab, most of all where its atom is bonded to the surface. A bond here is a distance within about 0.4 Å of the sum of two covalent radii.", "scale": "The calculation gives only differences, so each functional is made to match one measured line of each element, which no shift depends on: O 1s at 539.9 eV in H2O gas (as given by Ozaki et al., 2016); C 1s at 290.84 eV in CH4 gas (as given by Wang and Chong, 2025); Si 2p3/2 at 107.1 eV in SiH4 gas (our estimate from the 107.3 eV that Ozaki et al., 2016 give for Si 2p, which we take for the doublet's centre); N 1s at 405.52 eV in NH3 gas (as given by Jana and Herbert, 2023).", "known_errors": "Our lab check was on OH, water and small molecules on oxides, half of them on TiO₂. r²SCAN missed 14 measured shifts between two lines of one element in one sample by 0.30 eV on average, or 11% of their mean size (HSE06 by 0.31 eV and PBEsol by 0.29 eV), and by 1.1 at most, and had the right sign in 14 of the 14 of 0.2 eV or more. It missed 4 distances between lines of unlike elements by 0.34 eV on average, or 0.16% (HSE06 by 0.26 eV and PBEsol by 0.53 eV), and by 0.5 at most. That met our own marks. It had no case like this one, with such a species on this sort of substrate, so these values' errors may be larger. On the molecules by which we chose the PAW files, r²SCAN's shifts differed on average from those of all-electron PySCF, whose whole core relaxes, by 0.03 eV for O (2%; 8 molecules; 0.05 eV in the final-state part alone), 0.05 eV for C (1%; 10 molecules; 0.03 eV in the final-state part alone), 0.18 eV for Si (7%; 6 molecules; 0.11 eV in the final-state part alone) and 0.04 eV for N (1%; 8 molecules; 0.02 eV in the final-state part alone). In tests on a few insulators and semiconductors, a line moved by 0.03 eV on average and 0.16 at most with the holes twice as far apart, at the same coverage (21 holes, in PBEsol); by 0.03 eV on average and 0.10 at most with a thicker slab (9 holes, in PBEsol); by 0.01 eV on average and 0.08 at most with a finer k-mesh (15 holes, in PBEsol); by 0.03 eV on average and 0.13 at most with a cutoff of 600 eV and exact projectors (9 holes, in r²SCAN). Between our thin slabs of one compound, the distance of the substrate's own lines from each other varies by up to about 0.4 eV (0.7 in SrTiO₃). No shift of a surface species from a free molecule was checked against measurements, and such a one also has the error of the face's vacuum level. The lines are for this coverage, and include the field of the species in the other cells. In three PBEsol tests outside metals, a quarter of the coverage moved a line by 0.14 to 0.37 eV, or 14 to 27% of the species' change to the vacuum level. A line also depends on its structure: bonds 0.02 Å shorter moved one molecule's Hf 4f by 0.22 eV.", "substrate": {"about": "Its own lines are of a hole on one atom near the clean slab's middle, which is only 5 Å under its outermost atoms, moved by their initial-state shifts to the mean of that element's atoms there.", "binding_energy_eV": {"Si 2p3/2": {"r²SCAN": 105.23, "HSE06": 105.27, "PBEsol": 105.11}, "N 1s": {"r²SCAN": 401.02, "HSE06": 401.07, "PBEsol": 401.17}}, "standard_deviation_of_those_atoms'_levels_in_r²SCAN_eV": {"Si": 0.29, "N": 0.36}, "electronic_permittivity_in_the_slab's_middle_in_r²SCAN": 4.1, "change_of_the_vacuum_level_from_the_clean_face's_in_r²SCAN_eV": -0.08}, "lines": [{"line": "O 1s", "atom": "O1", "which_is": "O in butanal, bonded to C, and to Si of the surface", "atoms_like_it_with_itself": 1, "bond_lengths_ang": {"C": [1.39], "surface Si": [1.76]}, "height_over_the_clean_face's_outermost_heavy_atom_ang": -0.2, "binding_energy_eV": {"r²SCAN": 535.11, "HSE06": 535.09, "PBEsol": 535.21}, "shifts": [{"from": "free butanal's O bonded to C", "eV": {"r²SCAN": -3.09, "HSE06": -3.11, "PBEsol": -3.08}, "initial-state_part_in_r²SCAN_eV": -1.42, "final-state_part_in_r²SCAN_eV": -1.67}], "in_r²SCAN": {"bader_charge_without_and_with_the_hole_e": [-1.33, -0.77], "species'_gain_of_bader_electrons_with_the_hole": 0.29, "correction_for_the_hole's_images_already_included_eV": 2.49}}, {"line": "C 1s", "atom": "C2", "which_is": "C in butanal, bonded to H, O and C, and to N of the surface", "atoms_like_it_with_itself": 1, "bond_lengths_ang": {"H": [1.1], "O": [1.39], "C": [1.52], "surface N": [1.53]}, "height_over_the_clean_face's_outermost_heavy_atom_ang": 0.0, "binding_energy_eV": {"r²SCAN": 291.15, "HSE06": 291.25, "PBEsol": 291.13}, "shifts": [{"from": "free butanal's C bonded to H, O and C", "eV": {"r²SCAN": -2.5, "HSE06": -2.54, "PBEsol": -2.46}, "initial-state_part_in_r²SCAN_eV": -0.42, "final-state_part_in_r²SCAN_eV": -2.08}], "in_r²SCAN": {"bader_charge_without_and_with_the_hole_e": [0.86, -0.26], "species'_gain_of_bader_electrons_with_the_hole": 0.63, "correction_for_the_hole's_images_already_included_eV": 2.52}}, {"line": "C 1s", "atom": "C3", "which_is": "C in butanal, bonded to 2 H and 2 C", "atoms_like_it_with_itself": 2, "bond_lengths_ang": {"H": [1.09, 1.1], "C": [1.52, 1.52]}, "height_over_the_clean_face's_outermost_heavy_atom_ang": 1.9, "binding_energy_eV": {"r²SCAN": 289.54, "HSE06": 289.57, "PBEsol": 289.55}, "shifts": [{"from": "free butanal's C bonded to 2 H and 2 C (the one at 290.87 eV in r²SCAN, 1.52 and 1.52 Å from its heavy neighbours)", "eV": {"r²SCAN": -1.33, "HSE06": -1.33, "PBEsol": -1.38}, "initial-state_part_in_r²SCAN_eV": -0.26, "final-state_part_in_r²SCAN_eV": -1.07}], "in_r²SCAN": {"bader_charge_without_and_with_the_hole_e": [0.04, -1.08], "species'_gain_of_bader_electrons_with_the_hole": 0.17, "range_of_the_like_atoms'_initial-state_shifts_from_this_one_eV": [0.0, 0.07], "correction_for_the_hole's_images_already_included_eV": 2.89}}, {"line": "C 1s", "atom": "C4", "which_is": "C in butanal, bonded to 3 H and C", "atoms_like_it_with_itself": 1, "bond_lengths_ang": {"H": [1.09, 1.09, 1.09], "C": [1.52]}, "height_over_the_clean_face's_outermost_heavy_atom_ang": 2.4, "binding_energy_eV": {"r²SCAN": 289.69, "HSE06": 289.71, "PBEsol": 289.67}, "shifts": [{"from": "free butanal's C bonded to 3 H and C", "eV": {"r²SCAN": -1.1, "HSE06": -1.09, "PBEsol": -1.15}, "initial-state_part_in_r²SCAN_eV": -0.18, "final-state_part_in_r²SCAN_eV": -0.92}], "in_r²SCAN": {"bader_charge_without_and_with_the_hole_e": [0.02, -1.09], "species'_gain_of_bader_electrons_with_the_hole": 0.13, "correction_for_the_hole's_images_already_included_eV": 2.99}}, {"line": "Si 2p3/2", "atom": "Si5", "which_is": "surface Si bonded to 4 N, and to O of the species", "atoms_like_it_with_itself": 1, "bond_lengths_ang": {"N": [1.75, 1.78, 1.88, 1.92], "species O": [1.76]}, "height_over_the_clean_face's_outermost_heavy_atom_ang": -1.7, "binding_energy_eV": {"r²SCAN": 105.45, "HSE06": 105.5, "PBEsol": 105.3}, "shifts": [{"from": "the substrate's own line", "eV": {"r²SCAN": 0.22, "HSE06": 0.23, "PBEsol": 0.19}, "initial-state_part_in_r²SCAN_eV": 0.21, "final-state_part_in_r²SCAN_eV": 0.01}], "in_r²SCAN": {"bader_charge_without_and_with_the_hole_e": [3.08, 2.93], "correction_for_the_hole's_images_already_included_eV": 2.33}}, {"line": "N 1s", "atom": "N6", "which_is": "surface N bonded to 3 Si, and to C of the species", "atoms_like_it_with_itself": 1, "bond_lengths_ang": {"Si": [1.85, 1.88, 1.92], "species C": [1.53]}, "height_over_the_clean_face's_outermost_heavy_atom_ang": -1.4, "binding_energy_eV": {"r²SCAN": 402.66, "HSE06": 402.77, "PBEsol": 402.77}, "shifts": [{"from": "the substrate's own line", "eV": {"r²SCAN": 1.64, "HSE06": 1.69, "PBEsol": 1.61}, "initial-state_part_in_r²SCAN_eV": 1.83, "final-state_part_in_r²SCAN_eV": -0.19}], "in_r²SCAN": {"bader_charge_without_and_with_the_hole_e": [-1.93, -1.55], "correction_for_the_hole's_images_already_included_eV": 2.38}}], "agreement_of_the_functionals": {"shifts_whose_sign_they_agree_on": 6, "shifts_whose_sign_they_disagree_on": 0, "their_mean_span": "0.06 eV, or 3% of the shifts' mean size"}, "clean_face's_top_atoms'_binding_energies_in_r²SCAN_eV": ["N bonded to 2 H and Si, 1.0 Å deep: 402.50", "Si bonded to 4 N, 2.6 Å deep: 105.38", "N bonded to H and 2 Si, 2.2 Å deep: 401.38", "N bonded to 3 Si, 3.2 Å deep: 400.43", "N bonded to 3 Si, 3.0 Å deep: 401.13"], "structure": {"about": "In Å, with z along the outward normal. The atoms with lines are numbered, and the rest of the species and the slab's nearest atoms follow.", "cell_ang": [[10.728, 0.0, 0.0], [0.593, 10.854, 0.0], [0.0, 0.0, 23.0]], "atoms": ["O1 0.00 0.00 0.00", "C2 0.05 1.37 0.21", "C3 1.70 1.21 2.10", "C4 3.04 1.69 2.66", "Si5 -1.03 0.09 -1.43", "N6 -0.29 1.85 -1.20", "C 1.36 1.88 0.78", "H 3.28 1.20 3.60", "H 3.03 2.77 2.83", "H 3.85 1.47 1.96", "H 1.72 0.13 1.94", "H 0.90 1.40 2.82", "H 2.18 1.73 0.07", "H 1.28 2.97 0.91", "H -0.76 1.70 0.88", "N -2.51 -0.38 -0.62", "N -0.22 -1.13 -2.44", "Si -1.44 3.29 -1.39", "N -2.22 0.63 -2.79", "Si 1.15 1.64 -2.39", "H 2.37 0.03 -1.12", "H -1.12 3.95 0.85", "H -2.60 3.25 0.66", "H -2.51 -1.02 0.16", "H 2.63 4.64 -0.27", "N -1.88 3.79 0.20", "Si -3.35 -0.48 -2.13", "N 0.12 1.52 -3.76", "N 2.03 0.22 -2.05", "H 4.61 1.62 -0.88", "N 2.08 3.06 -2.38", "N -0.44 4.52 -2.04", "Si -1.31 -1.98 -3.50", "N -2.89 -1.98 -2.87", "N 4.73 2.19 -1.70", "Si 1.42 -1.13 -2.98", "N -2.92 3.17 -2.31", "N 3.53 4.61 -0.74", "Si 3.80 3.56 -2.06"]}, "run_times": ["the ground state of a slab in VASP, in PBEsol and then r²SCAN and then HSE06, with its answer to a field (118 atoms): 770 s on 16 vCPUs (AMD EPYC).", "a core hole of a slab in VASP, in PBEsol and then r²SCAN and then HSE06, 6 runs (118 atoms): 351 to 568 s each on 16 vCPUs (AMD EPYC)."]}